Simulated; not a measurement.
{"formula": "LiFe(PO4)(OH)", "space_group": "P-1", "property": "electric field gradients and quadrupole couplings", "method": {"name": "r²SCAN+U (U = 2.5 eV on Fe)", "program": "dft", "known_error": "In our tests on 74 crystals, none a known magnet or with a U, 83 quadrupole couplings lay typically 10% from the measured ones, but small ones can be far off, and in four salts with nearly degenerate d orbitals Fe's Mössbauer splittings were mostly 1.6 to 3 times too large."}, "notes": ["The gradients are for atoms at rest. Vzz is the tensor's principal value of largest size. A coupling is the size of eQVzz/h, for the isotope's tabulated quadrupole moment Q (Stone, IAEA, INDC(NDS)-0833, 2021). A site's number counts its element's sites in the structure's order.", "The gradients are those of the magnetic state, whose order, uneven filling of the orbitals or slight distortion can give a site a gradient or an asymmetry that the structure's symmetry forbids. Where it makes a site's atoms differ, the largest is given. An NQR line leaves out the hyperfine field of that order, which would split it.", "Our tests had no ²H. Where water or a CH₃, NH₃ or NH₄ group turns, a measured coupling is an average, and can be far smaller.", "The remaining notes are on the crystal's structure and ground state.", "In our tests on oxides, the gap in r²SCAN with a U missed measured ones by 0.5 eV on average, and was about as often too wide as too narrow.", "r²SCAN+U can choose the wrong magnetic order, or give one to a crystal that really has none."], "caution": "Some of these results are doubtful; see the notes after them.", "values": {"sites": {"Li": {"Vzz_1e21_V_per_m2": 0.115, "asymmetry": 0.57, "Vzz_axis": "towards a neighbouring O", "isotope": "7Li", "quadrupole_coupling_size_MHz": 0.111, "highest_NQR_line_MHz": 0.058}, "Fe1": {"Vzz_1e21_V_per_m2": 3.26, "asymmetry": 0.98}, "Fe2": {"Vzz_1e21_V_per_m2": 2.37, "asymmetry": 0.55}, "H": {"Vzz_1e21_V_per_m2": 3.55, "asymmetry": 0.07, "isotope": "2H", "quadrupole_coupling_size_MHz": 0.245, "highest_NQR_line_MHz": 0.188}, "P": {"Vzz_1e21_V_per_m2": -0.88, "asymmetry": 0.49}, "O1": {"Vzz_1e21_V_per_m2": 8.76, "asymmetry": 0.34, "isotope": "17O", "quadrupole_coupling_size_MHz": 5.42, "highest_NQR_line_MHz": 1.59}, "O2": {"Vzz_1e21_V_per_m2": 9.16, "asymmetry": 0.83, "isotope": "17O", "quadrupole_coupling_size_MHz": 5.67, "highest_NQR_line_MHz": 1.54}, "O3": {"Vzz_1e21_V_per_m2": 9.38, "asymmetry": 0.3, "isotope": "17O", "quadrupole_coupling_size_MHz": 5.81, "highest_NQR_line_MHz": 1.71}, "O4": {"Vzz_1e21_V_per_m2": 9.24, "asymmetry": 0.43, "isotope": "17O", "quadrupole_coupling_size_MHz": 5.72, "highest_NQR_line_MHz": 1.66}, "O5": {"Vzz_1e21_V_per_m2": 9.53, "asymmetry": 0.08, "isotope": "17O", "quadrupole_coupling_size_MHz": 5.9, "highest_NQR_line_MHz": 1.77}}}, "structure": {"cell": {"a": 5.111, "b": 5.358, "c": 7.305, "alpha": 106.32, "beta": 109.22, "gamma": 97.92}, "sites": [["Li", "2i", 0.2532, 0.6068, 0.1747], ["Fe", "1a", 0, 0, 0], ["Fe", "1b", 0, 0, 0.5], ["H", "2i", 0.3574, 0.0675, 0.3451], ["P", "2i", 0.3239, 0.6357, 0.77], ["O", "2i", 0.1131, 0.6543, 0.8815], ["O", "2i", 0.1611, 0.9537, 0.2775], ["O", "2i", 0.2665, 0.7856, 0.6164], ["O", "2i", 0.314, 0.34, 0.665], ["O", "2i", 0.3674, 0.2448, 0.0667]], "relaxed_in": "r²SCAN+U (U = 2.5 eV on Fe)", "starting_structure": "a measured one from the Crystallography Open Database"}, "ground_state": {"method": "r²SCAN+U", "program": "dft", "energy_above_hull_meV_per_atom": 0, "magnetic_order": "antiferromagnetic"}, "notes_on_the_results": {"notes": ["Where the asymmetry is near 1, Vzz's sign and axis say little."]}, "run_times": {"this_property": ["r²SCAN+U single point with electric field gradients (36 atoms, 140 k-points, spin-polarised): 37 s on 16 vCPUs (AMD EPYC)."]}}